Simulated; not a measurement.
{"formula": "PtS2Cl2", "space_group": "C2/m", "property": "spin–orbit splittings at the band edges", "method": {"name": "r²SCAN with spin–orbit coupling", "program": "dft", "known_error": "In our tests on 11 semiconductors with no atom heavier than tellurium, r²SCAN's split-off energies were typically 5% under the measured ones (in Carrier and Wei, arXiv:cond-mat/0403409), while its gaps are usually too narrow, and its spin splittings have had only one test against measurement (Sakano et al., arXiv:1205.3005)."}, "notes": ["The bands, and so the gap, were made self-consistent with spin–orbit coupling, with no atom moved.", "The crystal has an inversion, which with time reversal keeps every level twofold, so no band's spins are split.", "Coordinates of k are in the reciprocal axes of the conventional cell."], "caution": "The crystal's structure or ground state is in some doubt; see the notes after the results.", "structure": {"cell": {"a": 13.406, "b": 3.593, "c": 4.347, "beta": 98.49}, "sites": [["Pt", "2a", 0, 0, 0], ["S", "4i", 0.4458, 0, 0.3007], ["Cl", "4i", 0.166, 0, 0.2509]], "relaxed_in": "r²SCAN+rVV10", "starting_structure": "a guess, made by putting other elements into another crystal's structure, and relaxing or resizing it with learned potentials"}, "values": {"r²SCAN_gap_without_the_coupling_eV": 0.93, "r²SCAN_gap_with_the_coupling_eV": 0.98, "valence_top_at": "zone-boundary point k = (1, 0, −0.5)", "conduction_bottom_at": "near k = (0.17, 0.47, 0.01)", "valence_spin_splitting_meV": 0, "valence_spin_splitting_coefficient_α_eV_Å": 0, "conduction_spin_splitting_meV": 0, "conduction_spin_splitting_coefficient_α_eV_Å": 0}, "ground_state": {"method": "r²SCAN+rVV10", "program": "dft", "energy_above_hull_meV_per_atom": 0, "magnetic_order": "none"}, "notes_on_the_results": {"notes": ["Without the coupling, neither edge is a threefold level that lies clear of the other bands, so no split-off energy is given.", "The remaining notes are on the crystal's structure and ground state.", "In our tests on compounds of Rh, Ir, Pd, Pt or Au with oxygen or a halogen, so narrow a gap in r²SCAN+rVV10 was typically 45 to 65% narrower than HSE06's, which may itself be too wide."]}, "run_times": {"this_property": ["r²SCAN single point, 2 runs (5 atoms): 6 s (100 k-points) and 9 s (405 k-points) on 4 vCPUs (AMD EPYC).", "r²SCAN single point with band energies, 2 runs (5 atoms, 240 k-points): 7 s (bands at 40 k-points) and 11 s (bands at 316 k-points) on 4 vCPUs (AMD EPYC).", "r²SCAN+SOC single point with band energies (5 atoms, 144 k-points, with a search for the band edges over many further k-points): 8 s on 16 vCPUs (AMD EPYC).", "Together these used 4.3 vCPU-minutes."]}}